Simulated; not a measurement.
{"material": "amorphous Al₆₃Sc₂₃Si₁₄ oxynitride with 50% N", "nominal_atomic_percent": {"Al": 27.93, "N": 27.84, "O": 27.84, "Sc": 10.2, "Si": 6.21}, "how_its_cells_were_made": "The learned potential PET-MAD-S 1.6 cooled 6 melts of about 97 atoms (starting temperature 3400 to 3800 K) at 74 to 84 K/ps, with its pressure corrected to DFT's, to 45% of their starting temperature, and then to 300 K in a few ps. VASP, in r²SCAN+rVV10 without spin, then relaxed each glass's atoms and volume at 0 K. Springs kept the hot anions from pairing. So fast a quench leaves more disorder than a real glass has, and the composition may really crystallise or unmix.", "cell": "Number 1 of 6. One cell's values scatter about the glass's.", "atoms_in_the_cell": {"Al": 27, "N": 27, "O": 27, "Sc": 10, "Si": 6}, "structure": {"method": "A learned potential's quench, last relaxed in r²SCAN+rVV10 by our DFT code.", "cubic_cell_side_angstrom": 10.352, "positions_angstrom": {"Al": [[4.24, 3.09, 3.85], [5.72, 9.17, 7.5], [8.25, 4.2, 10.1], [7.44, 4.09, 4.88], [8.26, 3.85, 7.4], [4.93, 6.74, 7.54], [2.48, 5.23, 8.4], [10.3, 4.34, 3.65], [1.75, 10.07, 3.74], [10.21, 1.2, 0.4], [5.91, 1.03, 9.5], [5.34, 3.99, 9.04], [5.42, 2.01, 6.69], [7.43, 4.95, 2.18], [9.98, 9.11, 5.98], [4.71, 6.04, 4.47], [0.16, 5.74, 5.84], [1.49, 7.23, 0.65], [10.06, 7.61, 3.48], [0.61, 9.09, 8.88], [0.1, 6.27, 8.67], [3.77, 8.96, 9.68], [4.61, 0.13, 4.85], [2.12, 5.4, 3.05], [9.02, 7.22, 0.6], [7.43, 0.88, 5.62], [8.88, 9.83, 3.15]], "N": [[8.91, 0.19, 6.48], [7.08, 2.75, 6.09], [1.33, 6.21, 7.22], [1.55, 1.93, 0.54], [0.49, 3.8, 5.42], [1.24, 3.94, 2.33], [0.08, 9.38, 4.16], [9.0, 0.3, 1.48], [1.1, 9.21, 7.09], [2.91, 9.84, 5.24], [4.36, 5.51, 8.75], [4.09, 8.34, 7.96], [3.68, 2.24, 2.33], [8.52, 3.96, 3.37], [6.08, 1.42, 1.0], [9.62, 2.58, 7.38], [2.78, 6.59, 1.85], [0.61, 6.09, 4.03], [4.63, 8.23, 0.93], [5.02, 2.32, 8.44], [2.69, 9.43, 2.4], [10.06, 0.3, 9.16], [8.15, 8.06, 3.61], [1.46, 5.77, 9.91], [5.84, 0.16, 6.24], [1.89, 3.46, 8.24], [9.67, 7.82, 9.34]], "O": [[9.54, 7.4, 6.01], [6.98, 3.71, 0.99], [6.31, 9.66, 9.07], [6.07, 6.06, 1.97], [1.29, 1.52, 6.21], [4.54, 7.55, 3.59], [0.04, 7.56, 1.69], [7.07, 4.25, 8.73], [6.37, 5.53, 4.72], [9.46, 4.79, 8.84], [1.99, 8.62, 9.94], [7.71, 1.28, 8.86], [7.62, 8.21, 0.83], [6.45, 7.57, 7.0], [3.0, 0.59, 7.83], [4.11, 0.32, 10.06], [4.35, 2.04, 5.22], [9.3, 2.83, 0.38], [4.08, 6.42, 6.03], [8.62, 5.55, 0.92], [3.6, 4.76, 3.91], [8.52, 5.1, 6.09], [5.47, 10.04, 3.36], [5.84, 3.33, 3.06], [1.22, 1.45, 3.38], [4.6, 3.9, 0.41], [8.21, 0.97, 3.98]], "Sc": [[10.0, 1.77, 5.01], [7.67, 7.01, 5.49], [6.36, 8.11, 2.39], [8.2, 9.65, 9.95], [3.02, 1.88, 9.22], [7.91, 2.01, 2.0], [2.6, 7.8, 6.5], [0.73, 3.89, 10.35], [4.36, 0.24, 1.74], [4.51, 6.09, 0.62]], "Si": [[9.1, 1.08, 7.98], [3.56, 8.03, 2.31], [2.12, 0.14, 6.61], [1.95, 2.37, 2.15], [0.88, 3.04, 6.94], [5.36, 2.89, 1.49]]}}, "density": {"method": "The volume that VASP's r²SCAN+rVV10 gave after the learned potential's quench.", "known_error": "It was 4% from the measured density (root mean square) in 45 oxide glasses and dense films.", "g_per_cm3": 3.23}, "thermal_conductivity": {"method": "Calculated by the harmonic theory of Allen and Feldman, in r²SCAN+rVV10 without spin, by our plane-wave PAW DFT code. That relaxed the cell's atoms again at its volume, to 0.003 eV/Å, and found its force constants by perturbation theory, at 500 eV and Γ. They were interpolated to 4×4×4 wavevectors, with the long-ranged forces of the Born charges. A mode's diffusivity sums its couplings to the others by the heat flux, and we gave that sum's delta function a Gaussian's standard deviation of 1.6 meV, which is four spacings of the lower half of the modes. The modes have Bose–Einstein statistics, and the structure is frozen at every temperature. Anharmonicity, the long free paths of sound waves, any electrons' heat and a film's interfaces are left out.", "known_error": "It usually reads low, and it failed its check on films. For about 55 bulk oxide glasses at room temperature, it gave a median 0.8 of the measured value, and 0.65 to 1.1 for eight in ten. About a quarter of those were measured as diffusivities, which we multiplied by our own heat capacities. For 19 oxide and nitride films the median was 0.8 too, but that range was 0.5 to 1.6, and it predicted the changes between one laboratory's films no better than assuming none. In–Zn and In–Ga–Zn oxides read 0.45 to 0.75, and no oxide of Hf or Zr could be checked. Other temperatures are nearly unchecked, and the cold values can be much lower still, as Si₃N₄'s was at 100 K.", "cautions": ["Some of these results are doubtful; see the notes after them."], "at_300_k_w_per_m_k": 1.33, "along_x_y_and_z_at_300_k_w_per_m_k": [1.24, 1.38, 1.36], "by_temperature_w_per_m_k": {"100 K": 0.524, "150 K": 0.819, "200 K": 1.04, "250 K": 1.21, "300 K": 1.33, "400 K": 1.48, "500 K": 1.57, "600 K": 1.62}, "notes_on_the_results": {"cautions": ["In this cell, halving or doubling the Gaussian changes the value at 100 K by 16%."]}}, "dielectric_response": {"method": "Perturbation theory in r²SCAN+rVV10 by our DFT code, on a shifted 2×2×2 mesh, with the ions' part from the harmonic modes at Γ. One soft mode can dominate that part in a cell.", "known_error": "These weren't themselves checked against measurements. In 356 oxide cells both constants were a median 2% above those of a method in VASP, whose static constant erred by about 25% against measured oxides. That one was 1.6 to 1.8 times too high for five of nine films with much La or Zr, and only 0.4 to 0.6 of the four highest measured constants, those of Nb₂O₅, SrTa₂O₆, LaLuO₃ and a bismuth borate.", "electronic_dielectric_constant": 3.99, "static_dielectric_constant": 11.7, "mean_born_charges_e": {"Al": 2.69, "N": -2.49, "O": -2.17, "Sc": 3.47, "Si": 3.08}}, "run_times": ["r²SCAN+rVV10 relaxation, perturbation theory with a field and Allen–Feldman sums in our DFT code (97 atoms): 289 s on 16 vCPUs (AMD EPYC)."]}